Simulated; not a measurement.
{"material": "amorphous SiO₂/largely crystalline HfO₂ with an oxide layer of 50% C and 50% Sr", "family": "dipole layers between amorphous silica and largely crystalline hafnia", "design": {"dopant": "C", "codopant": "Sr", "share": 50}, "added_cations_1e14_per_cm2": {"C": 3.63, "Sr": 3.63}, "method": "Learned potentials made this structure. NEP89 quenched the two films, and PET-MAD relaxed them, and then, with every mass set to 25 u, melted the middle of the stack at 5000 K, held it at 3200 K for 4.5 ps, cooled it to 1400 K in 9 ps and then to 100 K, and relaxed it. r²SCAN at 500 eV (PAW, Γ point, dipole correction) then relaxed it for up to 12 steps, towards 0.12 eV/Å. Atoms tagged 0 stayed where the potentials put them, and those tagged 2 moved as one body. The undoped stacks' and crystalline oxides' values were calculated beforehand in the DFT code, with the same PAW files. A threshold shift is the vacuum step of a blank, which is the same stack with a layer of HfO₂, less this stack's. In trials with C alone, no chain of bonds joined the silica to the hafnia in 12 of 16 cells. The shift of such a cell is that of two separate faces with the oxide between them, and not of a bonded gate stack. About half of the carbon was free CO₂.", "check_against_measurements": "This method missed its check: for six elements, differences between mean shifts were 0.32 V off, where 0.25 was allowed and predicting no change gives 0.44. That supports a large change's direction, and not its size. The other quantities are unchecked. No measured shift was compared for C. Measured with Sr alone, in other stacks: the most negative of five caps of unknown dose (Kirsch et al., Applied Physics Letters, 2008), whose shifts were 0.25 to 0.6 V in size (Sivasubramani et al., VLSI Symposium 2007).", "limits": "There is no silicon channel, gate metal or fixed charge, and the layer was put at the interface by hand. The potentials have no explicit long-range electrostatics. PET-MAD's energies favour large dipoles more than r²SCAN's do, so it probably exaggerates differences between layers. The slab's free faces can set its gap. The melt's height is fixed by an assumed volume for each oxide, which the added thickness mostly repeats.", "note": "This is one small glass. Its step scatters from glass to glass by 0.6 to 1.2 V, depending on the layer, so only the mean of many is a prediction. A state's shares are as the DFT code divides it among the atoms, and another division would give other shares.", "zero_of_the_shifts": "The blank only adds HfO₂ to HfO₂, which should shift nothing, yet its vacuum step lies 0.26 ± 0.05 V from that of the stack with no layer, for an unknown cause. So the zero of these shifts is unsure by about that much, and those from the blank were mostly more negative than the measured ones.", "threshold_shift_of_all_cells_V": {"mean": -0.908, "standard_error": 0.102, "cells": 125, "mean_from_the_stack_with_no_layer": -0.639}, "r2SCAN": {"vacuum_step_hafnia_less_silica_eV": -1.569, "slab_gap_eV": 3.651, "highest_filled_state_shares": {"O": 0.96, "Si": 0.01, "Hf": 0.03, "Sr": 0.01, "C": 0.0}, "lowest_empty_state_shares": {"O": 0.39, "Si": 0.0, "Hf": 0.61, "Sr": 0.0, "C": 0.0}, "threshold_shift_V": -0.208, "largest_force_left_eV_per_angstrom": 0.215, "dopants": {"C": {"effective_coordination_number": 2.87, "oxygen_bond_angstrom": 1.28, "share_of_its_oxygens_on_Si": 0.17, "share_of_its_oxygens_on_Hf": 0.5}, "Sr": {"effective_coordination_number": 5.6, "oxygen_bond_angstrom": 2.544, "share_of_its_oxygens_on_Si": 0.29, "share_of_its_oxygens_on_Hf": 0.67}}, "Si_O_Si_bridges": 44, "oxygens_on_one_Si": 8, "O_O_bonds": 0}, "structure_from_the_learned_potentials": {"cell_angstrom": [10.5, 10.5, 30.0], "elements": "O O Si O Si Si Si O O O O Si O O O O O O O Si O Si O Si O Si Si O O Si O Si O O O O O Si O O Si O Si Si O O Si O O O O Si Si O O O Si O Si O O O O O O O O Si O Si Si O O O O O Hf O O Hf Hf Hf O O Hf O O O O O Hf O O Hf Hf Hf Hf O O O O O Hf O Hf O O O Hf O O O O O O O Hf Hf Hf Hf Hf O Hf Hf O O O O O O Hf O O Hf O O O Hf O O Hf O O O Sr C O O C O O O Sr C O O O C Sr O O O Sr O", "tags": "10101110010010010110101010010010010000111011101000000100111001110110001011212111111121122221121212111121122121122222111111212111111121111221111111111111111111111111", "positions_angstrom": [[3.64, 1.477, 10.058], [4.858, 1.587, 7.654], [5.032, 6.973, 9.528], [4.294, 5.002, 6.733], [0.165, 1.911, 11.478], [3.114, 1.031, 11.538], [6.301, 7.402, 15.659], [9.667, 4.363, 6.137], [8.791, 8.791, 8.28], [1.45, 0.906, 11.296], [9.619, 6.216, 7.8], [8.195, 3.984, 6.758], [4.464, 6.023, 10.727], [8.882, 0.385, 5.186], [7.023, 5.058, 6.402], [10.194, 2.79, 10.134], [2.601, 3.229, 5.921], [6.71, 0.203, 11.114], [8.719, 5.021, 10.624], [2.325, 1.642, 6.022], [9.315, 4.137, 14.25], [7.65, 1.052, 6.032], [4.105, 10.159, 11.679], [9.894, 7.629, 8.537], [7.462, 7.475, 14.492], [5.708, 5.776, 6.99], [1.197, 8.036, 6.261], [0.053, 5.681, 12.351], [0.794, 8.129, 7.858], [0.125, 5.529, 6.707], [5.627, 8.356, 10.206], [8.999, 10.402, 8.286], [2.305, 1.253, 7.625], [6.301, 6.116, 12.608], [0.942, 1.291, 5.279], [7.701, 0.554, 7.584], [5.988, 5.991, 8.577], [3.509, 1.893, 8.532], [7.646, 2.565, 10.567], [3.79, 7.173, 12.897], [4.701, 5.866, 12.316], [0.524, 9.231, 5.408], [7.157, 7.484, 12.899], [5.584, 9.543, 11.359], [0.562, 3.052, 12.521], [8.339, 3.732, 8.355], [0.143, 4.377, 13.376], [3.242, 3.494, 8.541], [4.696, 9.592, 7.098], [5.389, 7.23, 6.328], [7.774, 2.646, 5.979], [4.857, 0.524, 6.396], [4.173, 8.086, 7.005], [8.499, 7.327, 12.051], [3.883, 7.493, 8.499], [3.593, 0.827, 5.413], [8.759, 3.565, 9.899], [6.209, 8.768, 12.664], [9.505, 6.293, 11.275], [1.544, 5.079, 7.367], [6.196, 0.616, 5.498], [6.756, 1.818, 16.26], [4.368, 4.563, 13.133], [10.115, 7.241, 10.106], [0.556, 6.672, 5.64], [9.008, 0.341, 9.801], [1.462, 4.442, 14.342], [10.387, 0.167, 5.766], [2.803, 8.039, 6.145], [2.924, 4.26, 7.136], [8.083, 1.037, 10.937], [10.269, 0.291, 7.376], [4.941, 2.742, 21.535], [8.391, 0.795, 21.956], [6.011, 4.471, 22.99], [10.317, 0.778, 16.089], [1.736, 6.217, 23.967], [2.515, 4.466, 20.439], [10.412, 6.35, 16.391], [1.589, 6.459, 20.179], [6.278, 6.128, 18.518], [3.193, 3.338, 14.38], [4.903, 4.99, 19.274], [8.391, 8.094, 21.905], [9.421, 0.968, 23.745], [8.595, 1.719, 18.208], [4.898, 7.089, 14.81], [6.009, 0.97, 22.998], [8.207, 2.718, 24.092], [3.066, 7.969, 23.929], [6.899, 6.223, 22.372], [2.473, 2.01, 15.749], [3.599, 4.56, 16.082], [1.736, 9.714, 23.971], [4.004, 8.0, 22.1], [6.9, 2.72, 22.373], [1.653, 2.575, 20.231], [8.205, 6.213, 24.088], [7.311, 4.283, 18.4], [0.549, 8.298, 19.825], [6.761, 8.094, 19.169], [10.097, 6.015, 20.277], [9.423, 4.469, 23.732], [7.473, 2.586, 20.38], [6.621, 2.298, 18.444], [3.062, 0.967, 23.918], [10.485, 2.711, 23.029], [4.931, 6.244, 21.636], [6.9, 9.721, 22.376], [8.422, 4.393, 21.994], [2.457, 6.337, 22.112], [8.205, 9.715, 24.098], [10.484, 6.216, 23.032], [10.483, 9.714, 23.04], [6.009, 7.97, 22.999], [0.696, 4.464, 24.805], [3.958, 4.493, 22.023], [4.019, 0.971, 22.067], [5.282, 9.087, 18.193], [8.76, 4.462, 19.86], [3.443, 4.517, 18.034], [5.217, 2.471, 14.83], [9.422, 7.969, 23.741], [8.934, 7.809, 19.881], [3.064, 4.47, 23.917], [3.084, 8.01, 20.236], [0.618, 0.714, 20.479], [2.54, 9.768, 22.044], [2.045, 5.973, 18.342], [6.301, 8.818, 16.416], [3.2, 1.319, 17.436], [5.061, 9.732, 21.423], [0.696, 0.969, 24.814], [9.187, 1.136, 20.038], [4.667, 7.197, 17.762], [7.477, 6.084, 20.363], [10.2, 3.053, 20.071], [1.735, 2.716, 23.965], [0.695, 7.963, 24.812], [3.32, 9.771, 18.126], [2.012, 9.761, 19.874], [2.084, 2.956, 18.272], [8.855, 9.763, 19.468], [2.496, 2.603, 22.127], [8.287, 10.102, 17.007], [3.93, 7.664, 14.103], [9.756, 4.897, 17.924], [4.816, 0.694, 16.138], [9.731, 6.074, 17.387], [3.129, 1.07, 20.072], [1.169, 0.525, 17.856], [0.346, 9.25, 16.793], [2.133, 7.562, 16.595], [5.571, 1.644, 15.732], [9.282, 1.173, 12.056], [6.175, 0.342, 18.663], [6.632, 6.031, 16.424], [0.461, 0.008, 16.862], [6.932, 4.383, 14.616], [3.301, 1.997, 12.79], [3.186, 8.5, 14.568], [8.918, 6.973, 17.949], [0.211, 3.218, 16.331], [4.64, 2.651, 17.969]]}, "structure_after_r2SCAN": {"cell_angstrom": [10.5, 10.5, 30.0], "elements": "O O Si O Si Si Si O O O O Si O O O O O O O Si O Si O Si O Si Si O O Si O Si O O O O O Si O O Si O Si Si O O Si O O O O Si Si O O O Si O Si O O O O O O O O Si O Si Si O O O O O Hf O O Hf Hf Hf O O Hf O O O O O Hf O O Hf Hf Hf Hf O O O O O Hf O Hf O O O Hf O O O O O O O Hf Hf Hf Hf Hf O Hf Hf O O O O O O Hf O O Hf O O O Hf O O Hf O O O Sr C O O C O O O Sr C O O O C Sr O O O Sr O", "tags": "10101110010010010110101010010010010000111011101000000100111001110110001011212111111121122221121212111121122121122222111111212111111121111221111111111111111111111111", "positions_angstrom": [[3.64, 1.433, 10.03], [4.858, 1.587, 7.654], [5.049, 6.984, 9.509], [4.294, 5.002, 6.733], [0.191, 1.901, 11.488], [3.111, 0.943, 11.483], [6.135, 7.333, 15.725], [9.667, 4.363, 6.137], [8.791, 8.791, 8.28], [1.439, 0.862, 11.26], [9.619, 6.216, 7.8], [8.195, 3.984, 6.758], [4.474, 6.049, 10.694], [8.882, 0.385, 5.186], [7.023, 5.058, 6.402], [10.19, 2.823, 10.184], [2.601, 3.229, 5.921], [6.739, 0.181, 11.134], [8.664, 5.019, 10.623], [2.325, 1.642, 6.022], [9.392, 3.913, 14.247], [7.65, 1.052, 6.032], [4.105, 10.084, 11.592], [9.894, 7.629, 8.537], [7.328, 7.544, 14.543], [5.708, 5.776, 6.99], [1.197, 8.036, 6.261], [-0.008, 5.616, 12.364], [0.794, 8.129, 7.858], [0.125, 5.529, 6.707], [5.693, 8.357, 10.144], [8.999, 10.402, 8.286], [2.305, 1.253, 7.625], [6.243, 6.077, 12.667], [0.942, 1.291, 5.279], [7.701, 0.554, 7.584], [5.988, 5.991, 8.577], [3.509, 1.893, 8.532], [7.644, 2.549, 10.566], [3.8, 7.246, 12.819], [4.65, 5.888, 12.286], [0.524, 9.231, 5.408], [7.102, 7.452, 12.954], [5.603, 9.514, 11.318], [0.68, 2.997, 12.558], [8.339, 3.732, 8.355], [0.176, 4.322, 13.39], [3.242, 3.494, 8.541], [4.696, 9.592, 7.098], [5.389, 7.23, 6.328], [7.774, 2.646, 5.979], [4.857, 0.524, 6.396], [4.173, 8.086, 7.005], [8.455, 7.269, 12.115], [3.883, 7.493, 8.499], [3.593, 0.827, 5.413], [8.744, 3.565, 9.905], [6.176, 8.731, 12.627], [9.46, 6.276, 11.292], [1.544, 5.079, 7.367], [6.196, 0.616, 5.498], [6.843, 1.78, 15.932], [4.165, 4.582, 12.991], [10.068, 7.234, 10.12], [0.556, 6.672, 5.64], [9.031, 0.352, 9.798], [1.495, 4.529, 14.329], [10.387, 0.167, 5.766], [2.803, 8.039, 6.145], [2.924, 4.26, 7.136], [8.098, 1.028, 10.94], [10.269, 0.291, 7.376], [5.1, 2.494, 21.216], [8.54, 0.526, 21.612], [6.16, 4.227, 22.667], [10.511, 0.033, 15.811], [1.885, 5.973, 23.644], [2.679, 4.228, 20.085], [10.13, 6.229, 15.986], [1.746, 6.267, 19.842], [6.441, 5.909, 18.346], [3.174, 3.26, 14.238], [5.079, 4.702, 19.066], [8.551, 7.848, 21.606], [9.57, 0.724, 23.422], [8.752, 1.501, 17.817], [4.746, 7.1, 14.817], [6.158, 0.726, 22.674], [8.356, 2.474, 23.769], [3.214, 7.725, 23.606], [7.048, 5.979, 22.049], [2.436, 1.843, 15.495], [3.633, 4.426, 15.94], [1.885, 9.47, 23.648], [4.144, 7.76, 21.784], [7.048, 2.476, 22.05], [1.763, 2.32, 19.974], [8.354, 5.969, 23.764], [7.466, 4.05, 18.074], [0.697, 8.067, 19.685], [6.941, 7.863, 19.19], [10.278, 5.749, 19.93], [9.572, 4.225, 23.409], [7.633, 2.337, 20.046], [6.73, 2.092, 18.136], [3.21, 0.723, 23.595], [10.633, 2.467, 22.706], [5.084, 6.012, 21.322], [7.048, 9.477, 22.052], [8.6, 4.1, 21.679], [2.609, 6.113, 21.775], [8.354, 9.471, 23.775], [10.632, 5.972, 22.708], [10.632, 9.47, 22.717], [6.158, 7.726, 22.676], [0.845, 4.22, 24.482], [4.126, 4.252, 21.691], [4.154, 0.733, 21.749], [5.362, 8.868, 18.379], [8.93, 4.212, 19.516], [3.55, 4.246, 17.901], [5.262, 2.547, 14.604], [9.57, 7.725, 23.418], [9.11, 7.57, 19.618], [3.212, 4.226, 23.594], [3.307, 7.828, 19.873], [0.736, 0.477, 20.2], [2.703, 9.51, 21.746], [2.191, 5.786, 18.014], [6.24, 8.751, 16.479], [3.321, 1.085, 17.104], [5.225, 9.491, 21.014], [0.845, 0.725, 24.491], [9.317, 0.861, 19.672], [4.911, 7.032, 17.63], [7.657, 5.764, 20.122], [10.327, 2.779, 19.705], [1.884, 2.472, 23.642], [0.844, 7.719, 24.489], [3.544, 9.686, 17.923], [2.129, 9.544, 19.509], [2.19, 2.655, 18.023], [9.076, 9.498, 19.038], [2.667, 2.405, 21.828], [8.308, 9.862, 16.663], [3.914, 7.788, 14.015], [9.902, 4.648, 17.544], [4.914, 0.657, 15.745], [9.662, 5.818, 17.049], [3.238, 0.844, 19.847], [1.282, 0.195, 17.629], [0.944, 8.692, 16.694], [2.053, 6.591, 15.777], [5.642, 1.639, 15.417], [9.294, 1.181, 12.064], [6.379, 0.153, 18.442], [6.64, 5.889, 16.255], [0.749, -0.577, 16.653], [7.082, 4.254, 14.543], [3.345, 1.905, 12.712], [3.204, 8.681, 14.411], [8.843, 6.612, 17.768], [0.123, 2.562, 16.246], [4.743, 2.417, 17.701]]}, "run_times": ["melt and quench of 2 cells with the learned potential PET-MAD, 64 runs (164 atoms): 3,120 to 6,365 s each on 4 vCPUs (AMD EPYC, Intel Xeon).", "r²SCAN relaxation, 126 runs (164 atoms): 110 to 1,113 s each on 16 vCPUs (AMD EPYC, Intel Xeon).", "HSE06 single point, 4 runs (164 atoms): 417 to 576 s each on 16 vCPUs (AMD EPYC)."]}